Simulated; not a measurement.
{"formula": "FeZnGe", "space_group": "Pmmm", "property": "magnetic ground state among collinear orders", "method": {"name": "r²SCAN", "program": "dft", "known_error": "On metals of V to Ni other than oxides and halides in our tests, it told rightly whether a magnet has a net moment or is an antiferromagnet in 82 of 96, made strong magnets' net moments 14% too large on average, and gave moments to 13 of 22 that have no magnetic order. Its competing phases and elements may have used any of our builds. Put on one zero, their energies agreed within 0.13 meV per atom in nine of ten, but about one magnetic run in fifty ended in another state."}, "notes": ["The moments are spins alone, and a site's is that within a sphere whose radius is about 0.4 of its atom's shortest bond.", "r²SCAN puts the magnetic metals Cr, Fe and Co too low in energy beside many of their compounds, so one that has been made can seem unstable, most of all where that element is among its competing phases.", "Plain r²SCAN's moments in the antiferromagnetic metals that we tested were about right where the measured ones are large, but 1 to 2 μB too high where those are about 2 μB or less. Plain r²SCAN also gives moments, small or large, to many metals that have no magnetic order."], "caution": "Some of these results are doubtful; see the notes after them.", "structure": {"cell": {"a": 2.701, "b": 3.964, "c": 4.342}, "sites": [["Fe", "1a", 0, 0, 0], ["Zn", "1d", 0.5, 0, 0.5], ["Ge", "1f", 0.5, 0.5, 0]], "relaxed_in": "r²SCAN", "starting_structure": "a calculated one from the Alexandria database"}, "values": {"magnetic_order": "antiferromagnetic", "kind_of_order_is_decided_in_this_method": true, "net_moment_μB_per_formula_unit": 0.0, "site_moments_μB": {"Fe": [2.31, -2.31]}, "list_of_orders": [{"order": "the ground state's order (spins opposed in all of the Fe–Fe pairs at 2.70 Å, all at 3.96 Å and all at 4.34 Å)", "energy_meV_per_magnetic_atom": -205}, {"order": "spins opposed in none of the Fe–Fe pairs at 2.70 Å, all at 3.96 Å and none at 4.34 Å (1.6 μB on Fe)", "energy_meV_per_magnetic_atom": -59}, {"order": "spins opposed in all of the Fe–Fe pairs at 2.70 Å, all at 3.96 Å and none at 4.34 Å", "energy_meV_per_magnetic_atom": -55}, {"order": "spins opposed in none of the Fe–Fe pairs at 2.70 Å, all at 3.96 Å and all at 4.34 Å (1.8 μB on Fe)", "energy_meV_per_magnetic_atom": -55}, {"order": "parallel spins (1.8 μB on Fe)", "energy_meV_per_magnetic_atom": 0}]}, "ground_state": {"method": "r²SCAN", "program": "dft", "energy_above_hull_meV_per_atom": 102}, "notes_on_the_results": {"notes": ["By their coarse meshes of k-points, the list's energies can be several meV off.", "Spins are opposed in all of the Fe–Fe pairs at 2.70 Å. The spins form alternating (111) layers, 2.0 Å apart.", "This is the lowest state found from 21 collinear starts. The list's distances and energies, per Fe, are from rougher runs with fewer k-points, on one structure close to the final one. With the two compared states relaxed and with the full k-points, this state lies 119 meV per Fe below parallel spins. The list leaves out further states, from +97 up."]}}